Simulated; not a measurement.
{"formula": "Sc6SbAs5", "space_group": "C2/m", "property": "optical response and colour of a metal", "method": {"name": "r²SCAN", "program": "dft", "known_error": "In our tests on 21 metals, its reflectance near 633 nm missed the measured one by 4 percentage points in the median, but by 19 to 28 in copper, TiN and AuAl₂, and in an earlier test by 38 in VN."}, "notes": ["The spectrum is that of independent particles, without local fields or spin–orbit coupling. The free electrons' damping isn't calculated, but taken as 0.1 eV. The transitions between bands are smeared by 0.1 eV, and their lifetimes, which would smooth peaks and dips, are left out.", "A reflectance is a flat surface's at normal incidence, and the colour is that of its mirror reflection in daylight. They and ε are means over polarisations. The film is free-standing and has that mean ε, and the sunlight is AM1.5G. The sphere is far smaller than the wavelength, and a value for a range is a mean over photon energy.", "The lowest plasmon is taken as the first energy at which ε₁ rises through zero with an ε₂ under 2, or under 5 if that zero is sharp. The strongest peak of energy loss can lie far higher."], "structure": {"cell": {"a": 6.798, "b": 11.766, "c": 6.785, "beta": 109.56}, "sites": [["Sc", "4i", 0.2608, 0, 0.7451], ["Sc", "8j", 0.2414, 0.3271, 0.7433], ["Sb", "2a", 0, 0, 0], ["As", "2d", 0, 0.5, 0.5], ["As", "4g", 0, 0.333, 0], ["As", "4h", 0, 0.1634, 0.5]], "relaxed_in": "r²SCAN", "starting_structure": "a calculated one from the Alexandria database"}, "values": {"unscreened_plasma_energy_of_free_electrons_eV": 2.63, "polarisation_of_plasmon_and_onset": "none, as they are those of the mean ε", "lowest_plasmon_eV": 0.62, "interband_onset_eV": null, "width_of_clear_window_above_plasmon_eV": 0.0, "reflectance_percent": {"450 nm": 42, "550 nm": 42, "633 nm": 43, "650 nm": 43}, "permittivity_at_633_nm": {"ε1": 8.9, "ε2": 14}, "interband_ε2": {"0.5 eV": 4.1, "0.75 eV": 1.1, "1 eV": 9.7, "1.25 eV": 15, "1.5 eV": 16, "2 eV": 14, "3 eV": 13, "5 eV": 7.6}, "colour_CIELAB": {"L*": 71, "a*": 0, "b*": 1, "C*": 1}, "sunlight_absorbed_by_an_opaque_piece_percent": 57, "daylight_through_a_10_nm_film_percent": 30, "width_of_hyperbolic_range_eV": 0.0, "absorption_of_a_small_sphere_in_water_um2_per_um3": {"400 to 700 nm": 12, "700 to 1350 nm": 4.1}, "mean_interband_ε2_from_800_to_2500_nm": 8.9}, "ground_state": {"method": "r²SCAN", "program": "dft", "energy_above_hull_meV_per_atom": 20, "magnetic_order": "none"}, "notes_on_the_results": {"notes": ["With the transitions between bands, the lowest plasmon lies at 0.62 eV, where the mean ε₁ rises through zero and ε₂, with the free electrons' part, is 4.6. With such a loss a zero counts only if its width is under a fifth of its energy, and this one's width is 0.12 eV, which depends on the assumed damping.", "Up to 8 eV, the mean ε₂ of the transitions between bands has local peaks of 16 at 1.6 eV and 8.4 at 6.7 eV. It is already over 1 at 0.3 eV, the lowest energy that is looked at, so no onset is given. It is over 1 at the plasmon, so no clear window, in which it would stay under 1, opens there.", "Between 0.5 and 5 eV, a small sphere of it in water absorbs with its most prominent peak at 0.59 eV, where its cross-section for each volume is 11 μm² per μm³ and ε is −2.4 + 5.3i for the polarisation that absorbs most. By 5 eV that cross-section has risen further, to 67. The sphere's plasmon needs ε₁ near −3.5 and a small ε₂."]}, "run_times": {"this_property": ["r²SCAN single point with independent-particle optics (12 atoms, 294 k-points, 182 bands, k·p interpolation between the k-points): 80 s on 16 vCPUs (AMD EPYC)."]}}